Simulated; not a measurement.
{"formula": "ScHf3Ni2", "space_group": "Pmc2_1", "property": "orbital make-up of the electronic states", "method": {"name": "r²SCAN, with Löwdin's projections of the states", "program": "our DFT code", "known_error": "In our tests on 61 crystals, our DFT code and VASP agreed within 0.05 eV on a centre and 1 point on a share nine times in ten, but another choice of orbitals often changes a share by 10 to 60% of itself, and typically moves a centre by 0.1 eV, or by 0.3 for an early metal's d and 0.7 for a metal's p."}, "notes": ["Our DFT code projects the states on free atoms' orbitals, made orthogonal by Löwdin's method, and our own script averages over energy, so counts and shares are approximate.", "A shell's centre is the mean energy of the middle 80% of its filled states, over all its element's atoms, and its marks are the means around their 10% and 90% points. Its count includes its share of the bonds, so a formally empty shell has one too.", "Energies are from the Fermi level, and states are counted down to −12 eV, or −17 for Sc 3d and Hf 5d. A shell may have gaps between its marks, so its centre is a mean and needn't be a level. Weight in a distant band can pull a mark far out, and the centre too.", "Densities of states are of both spins, and are converged to about 5%, except beside narrow peaks and in dips. Those at the Fermi level are averaged over about 0.1 eV, so beside a steep edge they take in its tail.", "The rest of the states lies in shells that aren't named, such as most elements' outer s, or in no orbital, as between the atoms. Most metals' empty p shells aren't projected on, so their neighbours' counts and shares take in part of that weight.", "The d shell of Sc is wide enough to take in part of the neighbours' states, so its weight in the filled states and at the Fermi level can be too high.", "These states are calculated without spin–orbit coupling, which would split Hf 5d."], "values": {"filled_shells": {"Sc 3d": {"electrons_per_atom": 1.8, "centre_eV": -1.69, "lower_mark_eV": -3.7, "upper_mark_eV": -0.3}, "Hf 5d": {"electrons_per_atom": 3.2, "centre_eV": -2.11, "lower_mark_eV": -3.9, "upper_mark_eV": -0.4}, "Ni 3d": {"electrons_per_atom": 8.7, "centre_eV": -2.56, "lower_mark_eV": -3.2, "upper_mark_eV": -1.7}}, "states_at_the_fermi_level_per_eV_per_atom": 0.5, "mean_states_per_eV_per_atom_in_ranges_from_the_fermi_level": {"−1.5 to 0 eV": 0.81, "−0.3 to 0 eV": 0.67, "0 to 0.3 eV": 0.38, "0 to 1.5 eV": 1.0}, "shares_at_the_fermi_level_percent": {"Hf 5d": 51, "Sc 3d": 17, "Ni 3d": 15, "the rest": 18}, "states_at_the_fermi_level_per_eV_per_atom_of_its_element": {"Sc 3d": 0.5, "Hf 5d": 0.5, "Ni 3d": 0.22}}, "structure": {"cell": {"a": 4.465, "b": 7.745, "c": 6.326}, "sites": [["Sc", "2a", 0, 0.0742, 0], ["Hf", "2a", 0, 0.3337, 0.3644], ["Hf", "2b", 0.5, 0.1621, 0.6672], ["Hf", "2b", 0.5, 0.4261, 0.0286], ["Ni", "2a", 0, 0.3435, 0.7608], ["Ni", "2b", 0.5, 0.1635, 0.2704]], "relaxed_in": "r²SCAN", "starting_structure": "a calculated one from the Alexandria database"}, "ground_state": {"method": "r²SCAN", "program": "our DFT code", "energy_above_hull_meV_per_atom": 5, "magnetic_order": "none"}, "notes_on_the_results": {"notes": ["Within 1.5 eV of the Fermi level the density of states, per eV and atom and averaged over about 0.1 eV, is highest (1.61) at +1.10 eV. Within 1.5 eV of the Fermi level it is lowest (0.30) at +0.30 eV."]}, "run_times": {"this_property": ["Our DFT code, r²SCAN single point with density of states (12 atoms, 240 k-points, 1,485-point k-mesh for the density of states): 3.7 min on 16 vCPUs (Intel Xeon)."]}}